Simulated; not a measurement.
{"material": "amorphous SiO₂/largely crystalline HfO₂ with an oxide layer of 75% Na and 25% In", "family": "dipole layers between amorphous silica and largely crystalline hafnia", "design": {"dopant": "In", "codopant": "Na", "share": 75}, "added_cations_1e14_per_cm2": {"In": 1.81, "Na": 5.44}, "method": "Learned potentials made this structure. NEP89 quenched the two films, and PET-MAD relaxed them, and then, with every mass set to 25 u, melted the middle of the stack at 5000 K, held it at 3200 K for 4.5 ps, cooled it to 1400 K in 9 ps and then to 100 K, and relaxed it. r²SCAN at 500 eV (PAW, Γ point, dipole correction) then relaxed it for up to 12 steps, towards 0.12 eV/Å. Atoms tagged 0 stayed where the potentials put them, and those tagged 2 moved as one body. The undoped stacks' and crystalline oxides' values were calculated beforehand in the DFT code, with the same PAW files. A threshold shift is the vacuum step of a blank, which is the same stack with a layer of HfO₂, less this stack's.", "check_against_measurements": "This method missed its check: for six elements, differences between mean shifts were 0.32 V off, where 0.25 was allowed and predicting no change gives 0.44. That supports a large change's direction, and not its size. The other quantities are unchecked. No measured shift was compared for In. No measured shift was compared for Na.", "limits": "There is no silicon channel, gate metal or fixed charge, and the layer was put at the interface by hand. The potentials have no explicit long-range electrostatics. PET-MAD's energies favour large dipoles more than r²SCAN's do, so it probably exaggerates differences between layers. The slab's free faces can set its gap. The melt's height is fixed by an assumed volume for each oxide, which the added thickness mostly repeats.", "note": "This is one small glass. Its step scatters from glass to glass by 0.6 to 1.2 V, depending on the layer, so only the mean of many is a prediction. A state's shares are as the DFT code divides it among the atoms, and another division would give other shares.", "zero_of_the_shifts": "The blank only adds HfO₂ to HfO₂, which should shift nothing, yet its vacuum step lies 0.26 ± 0.05 V from that of the stack with no layer, for an unknown cause. So the zero of these shifts is unsure by about that much, and those from the blank were mostly more negative than the measured ones.", "threshold_shift_of_all_cells_V": {"mean": -1.382, "standard_error": 0.087, "cells": 126, "mean_from_the_stack_with_no_layer": -1.115}, "r2SCAN": {"vacuum_step_hafnia_less_silica_eV": -0.331, "slab_gap_eV": 3.437, "highest_filled_state_shares": {"Si": 0.0, "O": 0.92, "Hf": 0.04, "In": 0.01, "Na": 0.02}, "lowest_empty_state_shares": {"Si": 0.03, "O": 0.54, "Hf": 0.09, "In": 0.25, "Na": 0.09}, "threshold_shift_V": -1.213, "largest_force_left_eV_per_angstrom": 0.092, "dopants": {"In": {"effective_coordination_number": 4.59, "oxygen_bond_angstrom": 2.131, "share_of_its_oxygens_on_Si": 0.22, "share_of_its_oxygens_on_Hf": 0.78}, "Na": {"effective_coordination_number": 3.38, "oxygen_bond_angstrom": 2.325, "share_of_its_oxygens_on_Si": 0.44, "share_of_its_oxygens_on_Hf": 0.61}}, "Si_O_Si_bridges": 45, "oxygens_on_one_Si": 6, "O_O_bonds": 0}, "structure_from_the_learned_potentials": {"cell_angstrom": [10.5, 10.5, 28.0], "elements": "Si O Si Si Si O O O O Si O O Si O O O O O Si O O Si O O Si Si O Si O Si O O O O Si O O Si O Si O O O Si Si O Si Si Si O Si O O O Si O O O O O O O O Si O O O O O Si O O Hf O Hf O O O O O O Hf O O O Hf Hf O Hf O O Hf Hf Hf O O Hf O Hf O O Hf Hf Hf O Hf O O O Hf O O Hf Hf Hf O O O O O O Hf O O Hf O O O O O O O O O O Hf O O Hf Hf O O O O O In O Na Na O In Na Na Na O Na O O", "tags": "00001001110001000001110011011001110110111000011011000011100110111100100022121212221221212222211121112112212222112212212112211122222111111211111111111111111111", "positions_angstrom": [[8.664, 9.329, 6.063], [10.185, 8.838, 6.002], [7.684, 6.596, 5.916], [7.259, 2.282, 8.342], [7.593, 8.839, 11.5], [2.057, 10.131, 5.984], [5.978, 1.662, 7.549], [1.726, 6.682, 11.279], [3.781, 8.313, 11.949], [2.829, 2.38, 8.914], [9.453, 3.037, 5.07], [3.985, 9.291, 7.46], [4.941, 5.082, 6.09], [10.178, 10.467, 9.495], [10.035, 4.465, 7.319], [1.264, 8.725, 8.048], [8.048, 9.364, 7.583], [1.68, 3.224, 8.116], [7.469, 8.053, 8.383], [1.427, 1.261, 12.715], [3.475, 7.484, 9.459], [2.836, 1.657, 11.939], [6.226, 5.941, 5.573], [8.746, 0.332, 5.453], [5.278, 4.448, 9.09], [2.687, 7.913, 10.824], [8.416, 2.32, 7.227], [9.111, 0.762, 10.466], [4.158, 3.25, 9.138], [5.539, 1.998, 6.003], [4.389, 0.881, 5.732], [9.519, 6.035, 11.493], [10.306, 7.738, 9.804], [7.885, 1.417, 9.598], [3.386, 0.126, 6.774], [2.392, 1.88, 10.394], [0.472, 5.049, 9.713], [2.026, 5.938, 5.937], [8.592, 10.124, 11.514], [4.667, 9.635, 11.514], [6.791, 3.719, 8.896], [6.88, 1.986, 5.08], [7.811, 8.13, 5.315], [4.512, 8.522, 8.761], [0.859, 4.606, 8.233], [9.692, 2.215, 14.067], [0.113, 2.285, 12.738], [1.22, 8.806, 6.427], [0.258, 6.39, 10.582], [5.399, 5.208, 10.457], [9.922, 4.499, 5.69], [8.8, 5.603, 5.294], [1.813, 5.718, 7.538], [5.887, 7.891, 8.242], [8.744, 6.328, 12.916], [0.687, 3.805, 12.893], [6.173, 9.45, 12.022], [4.932, 5.23, 7.693], [3.539, 5.602, 5.471], [1.77, 9.228, 10.548], [9.779, 1.957, 11.342], [0.9, 5.006, 5.173], [4.741, 9.684, 9.9], [0.579, 9.126, 9.438], [7.656, 8.21, 9.994], [8.043, 4.878, 13.13], [4.967, 3.49, 5.779], [1.839, 7.519, 5.684], [7.931, 7.707, 12.596], [8.409, 1.913, 5.656], [7.998, 6.759, 7.531], [3.024, 1.074, 8.017], [6.206, 5.232, 21.405], [7.318, 3.482, 21.114], [4.888, 0.008, 18.781], [10.039, 10.48, 20.917], [2.974, 3.82, 17.869], [7.648, 1.733, 22.928], [8.679, 8.765, 19.155], [4.839, 1.73, 22.88], [10.038, 3.475, 20.912], [3.542, 10.48, 22.503], [5.966, 10.271, 17.164], [2.069, 10.479, 21.111], [7.319, 10.485, 21.115], [1.957, 8.564, 17.418], [0.954, 1.73, 21.394], [3.138, 6.52, 17.562], [0.956, 8.73, 21.396], [2.397, 8.731, 22.926], [2.397, 1.732, 22.919], [8.794, 3.48, 22.501], [0.956, 5.228, 21.394], [9.643, 3.416, 18.893], [8.484, 4.263, 16.072], [5.932, 1.731, 19.327], [6.207, 8.734, 21.403], [6.015, 8.724, 19.324], [9.674, 6.953, 18.772], [6.134, 5.849, 15.28], [4.79, 10.483, 20.92], [4.646, 7.135, 18.821], [9.737, 4.398, 14.604], [8.793, 10.482, 22.503], [7.65, 5.231, 22.93], [1.896, 1.936, 17.433], [10.091, 1.731, 22.873], [4.84, 5.231, 22.879], [2.068, 6.98, 21.112], [6.203, 1.733, 21.404], [6.006, 3.612, 17.205], [2.388, 2.055, 15.506], [3.542, 6.979, 22.504], [3.54, 3.48, 22.503], [9.916, 10.469, 18.706], [10.036, 6.979, 20.913], [4.84, 8.73, 22.876], [3.499, 8.926, 18.662], [2.397, 5.23, 22.925], [8.322, 7.087, 17.196], [3.677, 5.399, 14.072], [8.796, 6.98, 22.504], [7.65, 8.736, 22.93], [3.069, 8.504, 15.718], [1.542, 5.186, 17.388], [1.06, 4.86, 15.446], [4.789, 6.98, 20.92], [10.092, 5.228, 22.869], [4.789, 3.48, 20.921], [2.069, 3.482, 21.108], [10.092, 8.725, 22.872], [0.57, 7.047, 17.256], [0.722, 8.723, 19.22], [8.786, 10.118, 16.994], [0.78, 1.658, 19.272], [7.358, 8.816, 17.615], [5.558, 5.291, 19.177], [7.318, 6.984, 21.12], [4.809, 3.352, 18.694], [7.064, 5.374, 16.941], [1.081, 10.46, 17.176], [3.899, 0.404, 12.16], [5.767, 7.333, 17.23], [0.645, 5.267, 19.232], [8.562, 5.11, 18.762], [2.481, 3.758, 14.301], [8.753, 1.697, 18.719], [7.748, 4.54, 10.821], [7.272, 1.683, 17.023], [3.637, 1.454, 18.262], [4.286, 6.8, 15.477], [10.042, 0.273, 15.272], [3.335, 0.071, 14.768], [3.53, 5.08, 11.721], [3.519, 2.936, 12.614], [5.824, 4.506, 13.605], [0.402, 3.358, 17.347], [9.754, 6.399, 14.138]]}, "structure_after_r2SCAN": {"cell_angstrom": [10.5, 10.5, 28.0], "elements": "Si O Si Si Si O O O O Si O O Si O O O O O Si O O Si O O Si Si O Si O Si O O O O Si O O Si O Si O O O Si Si O Si Si Si O Si O O O Si O O O O O O O O Si O O O O O Si O O Hf O Hf O O O O O O Hf O O O Hf Hf O Hf O O Hf Hf Hf O O Hf O Hf O O Hf Hf Hf O Hf O O O Hf O O Hf Hf Hf O O O O O O Hf O O Hf O O O O O O O O O O Hf O O Hf Hf O O O O O In O Na Na O In Na Na Na O Na O O", "tags": "00001001110001000001110011011001110110111000011011000011100110111100100022121212221221212222211121112112212222112212212112211122222111111211111111111111111111", "positions_angstrom": [[8.664, 9.329, 6.063], [10.185, 8.838, 6.002], [7.684, 6.596, 5.916], [7.259, 2.282, 8.342], [7.578, 8.819, 11.502], [2.057, 10.131, 5.984], [5.978, 1.662, 7.549], [1.725, 6.67, 11.282], [3.773, 8.302, 11.935], [2.825, 2.379, 8.916], [9.453, 3.037, 5.07], [3.985, 9.291, 7.46], [4.941, 5.082, 6.09], [10.147, 10.431, 9.478], [10.035, 4.465, 7.319], [1.264, 8.725, 8.048], [8.048, 9.364, 7.583], [1.68, 3.224, 8.116], [7.469, 8.053, 8.383], [1.393, 1.235, 12.683], [3.467, 7.486, 9.45], [2.809, 1.645, 11.935], [6.226, 5.941, 5.573], [8.746, 0.332, 5.453], [5.269, 4.444, 9.085], [2.675, 7.903, 10.817], [8.416, 2.32, 7.227], [9.091, 0.736, 10.453], [4.162, 3.238, 9.123], [5.539, 1.998, 6.003], [4.389, 0.881, 5.732], [9.518, 6.02, 11.517], [10.305, 7.706, 9.799], [7.865, 1.391, 9.582], [3.386, 0.126, 6.774], [2.383, 1.872, 10.383], [0.468, 5.04, 9.711], [2.026, 5.938, 5.937], [8.571, 10.106, 11.507], [4.655, 9.628, 11.509], [6.787, 3.72, 8.886], [6.88, 1.986, 5.08], [7.811, 8.13, 5.315], [4.512, 8.522, 8.761], [0.859, 4.606, 8.233], [9.639, 2.191, 14.014], [0.087, 2.271, 12.704], [1.22, 8.806, 6.427], [0.253, 6.366, 10.603], [5.385, 5.224, 10.438], [9.922, 4.499, 5.69], [8.8, 5.603, 5.294], [1.813, 5.718, 7.538], [5.887, 7.891, 8.242], [8.697, 6.287, 12.924], [0.653, 3.785, 12.845], [6.159, 9.436, 12.021], [4.932, 5.23, 7.693], [3.539, 5.602, 5.471], [1.753, 9.216, 10.546], [9.764, 1.937, 11.302], [0.9, 5.006, 5.173], [4.746, 9.68, 9.895], [0.564, 9.101, 9.441], [7.653, 8.202, 9.99], [7.977, 4.842, 13.094], [4.967, 3.49, 5.779], [1.839, 7.519, 5.684], [7.904, 7.678, 12.586], [8.409, 1.913, 5.656], [7.998, 6.759, 7.531], [3.024, 1.074, 8.017], [6.061, 5.175, 21.363], [7.172, 3.425, 21.072], [4.76, -0.047, 18.737], [9.894, 10.423, 20.875], [2.836, 3.761, 17.858], [7.503, 1.676, 22.886], [8.547, 8.723, 19.116], [4.694, 1.673, 22.838], [9.893, 3.418, 20.87], [3.396, 10.422, 22.461], [5.827, 10.207, 17.113], [1.924, 10.422, 21.069], [7.174, 10.427, 21.073], [1.823, 8.5, 17.379], [0.809, 1.672, 21.352], [3.003, 6.464, 17.549], [0.811, 8.672, 21.354], [2.252, 8.674, 22.884], [2.252, 1.675, 22.878], [8.648, 3.423, 22.459], [0.811, 5.171, 21.353], [9.522, 3.352, 18.854], [8.364, 4.202, 16.045], [5.8, 1.673, 19.277], [6.062, 8.677, 21.361], [5.889, 8.67, 19.278], [9.545, 6.9, 18.741], [6.077, 5.829, 15.271], [4.645, 10.425, 20.878], [4.513, 7.094, 18.787], [9.643, 4.336, 14.609], [8.648, 10.425, 22.461], [7.505, 5.174, 22.888], [1.77, 1.887, 17.403], [9.946, 1.674, 22.831], [4.695, 5.174, 22.837], [1.923, 6.922, 21.07], [6.058, 1.676, 21.362], [5.844, 3.536, 17.122], [2.264, 2.012, 15.473], [3.397, 6.922, 22.462], [3.394, 3.422, 22.461], [9.791, 10.41, 18.664], [9.891, 6.922, 20.871], [4.695, 8.672, 22.834], [3.367, 8.875, 18.613], [2.252, 5.172, 22.883], [8.18, 7.025, 17.185], [3.621, 5.346, 14.089], [8.651, 6.923, 22.462], [7.505, 8.679, 22.888], [2.942, 8.445, 15.683], [1.419, 5.132, 17.365], [0.966, 4.805, 15.418], [4.644, 6.923, 20.878], [9.946, 5.171, 22.828], [4.644, 3.423, 20.879], [1.924, 3.424, 21.066], [9.947, 8.668, 22.83], [0.435, 6.981, 17.223], [0.588, 8.66, 19.172], [8.673, 10.062, 16.952], [0.653, 1.606, 19.222], [7.235, 8.766, 17.574], [5.46, 5.237, 19.094], [7.173, 6.926, 21.078], [4.683, 3.286, 18.644], [6.935, 5.303, 16.955], [0.968, 10.405, 17.132], [3.883, 0.398, 12.135], [5.619, 7.298, 17.187], [0.507, 5.203, 19.195], [8.429, 5.04, 18.722], [2.405, 3.726, 14.295], [8.63, 1.638, 18.681], [7.65, 4.569, 10.846], [7.135, 1.608, 17.003], [3.53, 1.395, 18.174], [4.212, 6.774, 15.465], [9.956, 0.277, 15.262], [3.223, 0.025, 14.806], [3.581, 5.098, 11.791], [3.49, 2.916, 12.614], [5.791, 4.352, 13.727], [0.27, 3.306, 17.293], [9.674, 6.345, 14.167]]}, "run_times": ["melt and quench of 2 cells with the learned potential PET-MAD, 64 runs (158 atoms): 2,750 to 7,012 s each on 4 vCPUs (AMD EPYC, Intel Xeon).", "r²SCAN relaxation, 126 runs (158 atoms): 117 to 786 s each on 16 vCPUs (AMD EPYC, Intel Xeon).", "HSE06 single point, 4 runs (158 atoms): 365 to 646 s each on 16 vCPUs (AMD EPYC)."]}